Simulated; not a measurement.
{"formula": "Ca3SiO5", "space_group": "R3m", "property": "point defect", "of": {"defect": "Cl on O's site", "site": ["O", "3a", 0, 0, 0.8294]}, "method": {"name": "DD-RSH-CAM supercell at one k-point, with the atoms held where r²SCAN left them after a search in PBEsol, and corrected for its size", "program": "VASP 6.6.1, with our DFT code for the band gap and the permittivities, and pydefect 0.10.1 for the correction", "known_error": "Seventeen donors' levels were 0.19 eV from measured ones on average, but the six deeper than 0.1 eV were 0.4 off and the worst 1.7."}, "notes": ["Charges from +1 to −1 were calculated, in a supercell of 108 atoms whose images lie 11.7 Å apart. There, at one mean-value k-point, away from Γ, VASP relaxed ten defect structures with PBEsol, and then, with r²SCAN, the best at each charge that the defect held. A relaxation stops, often at its first step in the second functional, once it is predicted to gain under 4 meV more in the first or 8 meV in the second, and that gain is counted. One that runs out of steps may have up to 50 meV left. The size correction (after Kumagai and Oba) uses a static permittivity of 8.9 to 10.8 by axis. Of three sites it is on the one that is lowest at a charge of +1, by 0.83 and 1.59 eV in PBEsol. Its other charges were started only there, and on another site its levels may differ. Of the nine sites that O has, only three were calculated.", "Only the nearest neighbours are listed, so longer bonds may be left out.", "The remaining notes are on the crystal's structure and ground state.", "The gap in r²SCAN is typically 20 to 30% too narrow, by our tests."], "caution": "Some of these results are doubtful; see the notes after them.", "values": {"host_band_gap_eV": 6.67, "stable_charges": [1, 0], "further_charges_may_be_stable": true, "transition_levels": [{"charges": "+1/0", "above_valence_band_eV": 6.59, "below_conduction_band_eV": 0.07, "kind": "shallow donor"}]}, "structure": {"cell": {"a": 7.118, "c": 25.142}, "sites": [["Ca", "9b", 0.1505, 0.8495, 0], ["Ca", "9b", 0.1663, 0.8337, 0.7769], ["Ca", "9b", 0.1828, 0.8172, 0.5547], ["Si", "3a", 0, 0, 0.2239], ["Si", "3a", 0, 0, 0.4379], ["Si", "3a", 0, 0, 0.6587], ["O", "3a", 0, 0, 0.059], ["O", "3a", 0, 0, 0.1595], ["O", "3a", 0, 0, 0.3721], ["O", "3a", 0, 0, 0.5928], ["O", "3a", 0, 0, 0.8294], ["O", "3a", 0, 0, 0.945], ["O", "9b", 0.1239, 0.8761, 0.6815], ["O", "9b", 0.125, 0.875, 0.4599], ["O", "9b", 0.208, 0.792, 0.9109]], "relaxed_in": "r²SCAN", "starting_structure": "a calculated one from the Materials Project"}, "ground_state": {"method": "r²SCAN", "program": "our DFT code", "energy_above_hull_meV_per_atom": 52, "magnetic_order": "none"}, "notes_on_the_results": {"notes": ["The perfect crystal gains by a distortion that a defect or a carrier set off in another calculation, so it is probably unstable at 0 K, and these numbers are for the undistorted form.", "VASP then ran DD-RSH-CAM on two of the defect's structures and on the perfect cell, with the atoms held. Those are the states that were stable in r²SCAN or might become so, and the hybrid hasn't tested any other charge. The valence-band top is the perfect cell's highest level, moved by r²SCAN's step from its k-point to the true top, and the gap of 6.7 eV is DD-RSH-CAM's by our DFT code. DD-RSH-CAM's share of exact exchange falls from 100% at short range to 33% at long range, which is the inverse of the crystal's electronic permittivity, and is half way between at 0.3 Å.", "As the Fermi level rises through the gap, the defect's charge goes from +1 to 0. (+1/0) is shallow: no deeper state of its electron was found, and a hydrogen-like model with a calculated band mass of 0.49 free-electron masses binds it by roughly 0.074 eV. No negative state was found to be stable in the gap.", "Counting from the valence-band top, the study from r²SCAN's energies, in HSE06's gap of 4.8 eV, has (+1/0) shallow, about 0.074 eV from the conduction-band bottom by a hydrogen-like model.", "At a charge of +1, it has 6 Ca at 2.63 to 2.66 Å and 4 O at 2.72 to 2.91 Å, where O had 6 Ca at 2.37 to 2.44 Å and 4 O at 2.72 to 2.91 Å.", "In DD-RSH-CAM some of the charge is in a band at a charge of 0, so that state is left out.", "At a charge of −1 the extra electrons spread widely from each of the search's usual starting structures that settled in PBEsol, whose conduction band lies too low. So four distorted starting structures were relaxed again at a k-point where that band lies 0.40 eV higher. None gave a settled structure with those electrons localised in the gap. A DX centre isn't ruled out.", "These further numbers aren't settled. A state at a charge of 0 isn't counted, since some of the charge is in a band. If it is counted, then by DD-RSH-CAM's own states, at +1 and 0, (+1/0) lies 0.23 eV below the conduction-band bottom. The energy of so spread an electron depends on the cell. At its one k-point, the perfect crystal's lowest empty level lies 0.45 eV above the conduction-band bottom, and the electron gains up to 0.51 eV by exchange with itself.", "A shallow level's depth isn't the hybrid's own, since the model takes its mass and permittivity from the study in r²SCAN. In our tests on nine oxides of Zn, Cd or main-group metals, DD-RSH-CAM's gap was always wider than the measured one, by 0.7 eV on average. So this gap may be too wide, and levels may lie nearer one edge or both than is given.", "The remaining notes are on the crystal's structure and ground state.", "Another structure of this formula, one from the Materials Project in space group P-1, lies 36 meV per atom below the crystal."]}, "run_times": {"this_property": ["Our DFT code, r²SCAN DFPT permittivity and Born charges with their ground state (27 atoms, 25 k-points, further k-points of its own for the field's response): 17 s on 16 vCPUs (AMD EPYC).", "Our DFT code, RPA@r²SCAN dielectric matrix at one q-point with its ground state (27 atoms, 4 k-points, 1,534 empty bands, 150 eV screening cutoff): 45 s on 16 vCPUs (AMD EPYC).", "Our DFT code, DD-RSH-CAM single point (27 atoms, 16 k-points): 46 s on 16 vCPUs (AMD EPYC).", "Our DFT code, r²SCAN single point (27 atoms, 25 k-points): 12 s on 4 vCPUs (AMD EPYC).", "Our DFT code, HSE06 single point (27 atoms, 16 k-points): 40 s on 16 vCPUs (AMD EPYC).", "Our DFT code, r²SCAN single point with band energies (27 atoms, 4×4×4 k-mesh, bands at 4 k-points): 22 s on 4 vCPUs (AMD EPYC).", "Our DFT code, r²SCAN DFPT Γ-point phonons, permittivity and Born charges with their ground state (27 atoms, 25 k-points, further k-points of its own for the field's response): 68 s on 16 vCPUs (AMD EPYC).", "pydefect, finite-size charge corrections, 10 runs: 2 to 3 s each on 4 vCPUs (AMD EPYC), summing to 21 s.", "Its runs, timed or not, include those on the perfect crystal, and the semilocal search for the defect's structures."]}}